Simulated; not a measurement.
{"formula": "NdAsO4", "space_group": "P2_1/c", "property": "Bader charges", "method": {"name": "r²SCAN, with Bader's analysis of the density", "program": "our DFT code", "known_error": "In our tests on ten compounds of lanthanides with 4f in the core, our DFT code's charge on the lanthanide was 0.03 to 0.08 e higher than VASP's, and no other element's differed by more."}, "notes": ["A Bader charge is not an oxidation state: in a salt it's usually smaller, and in an alloy it also counts how the atoms share the space.", "Our own script averages the atoms' charges, and gives any maximum of the density on a bond between two like atoms of a non-metal or metalloid to those atoms.", "The remaining notes are on the crystal's structure and ground state.", "A real form can lie above another if it is made at high pressure or temperature. DFT can also misrank two forms, as r²SCAN puts rutile above anatase, and hcp Co above bcc.", "Nd is calculated as trivalent, with its 4f electrons held in the core, so their moment and levels are left out. Its PAW file is pslibrary's, regenerated with an added f projector that was set by agreement with VASP.", "The gap in r²SCAN is usually too narrow, but the 4f levels that are left out, above all Pr's and Tb's, can really lie inside a wide gap, and make the real one narrower still."], "values": {"mean_charges_e": {"Nd": 2.34, "As": 2.82, "O": -1.29}, "mean_basin_volumes_Å3": {"Nd": 16.1, "As": 7.5, "O": 14.1}}, "structure": {"cell": {"a": 6.692, "b": 7.127, "c": 8.307, "beta": 126.28}, "sites": [["Nd", "4e", 0.1849, 0.1519, 0.2811], ["As", "4e", 0.3106, 0.6619, 0.1975], ["O", "4e", 0.1075, 0.6573, 0.6084], ["O", "4e", 0.1731, 0.0038, 0.7463], ["O", "4e", 0.3483, 0.6064, 0.0191], ["O", "4e", 0.3931, 0.212, 0.1154]], "relaxed_in": "r²SCAN", "starting_structure": "a calculated one from the Materials Project"}, "ground_state": {"method": "r²SCAN", "program": "our DFT code", "energy_above_hull_meV_per_atom": 9, "magnetic_order_without_4f_moments": "none"}, "notes_on_the_results": {"notes": ["The remaining notes are on the crystal's structure and ground state.", "The crystal lies 9 meV per atom above another structure of this formula, one from the Materials Project in space group I4_1/a."]}, "run_times": {"this_property": ["Our DFT code, r²SCAN single point with Bader charges (24 atoms, 126 k-points): 17 s on 16 vCPUs (AMD EPYC)."]}}